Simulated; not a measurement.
{"formula": "C4H4CuO6", "space_group": "P2_12_12", "property": "band gap", "method": {"name": "HSE06, without phonons or spin–orbit coupling", "program": "dft", "known_error": "In our tests on nine magnetic oxides of copper, HSE06's gap was always wider than the measured one, by 1.4 eV on average."}, "notes": ["The least direct gap is taken within one spin.", "Excitations within a partly filled d shell can absorb light far below this gap.", "Coordinates of k are in the reciprocal axes of the conventional cell.", "The remaining notes are on the crystal's structure and ground state.", "r²SCAN binds monovalent Cu in oxides too weakly against divalent Cu and the metal, by about 0.1 eV for each Cu atom in our test against measurement. So it makes Cu₂O unstable against CuO and Cu, though the real one is stable.", "r²SCAN+rVV10 can choose the wrong magnetic order, or give one to a crystal that really has none."], "caution": "The crystal's structure or ground state is in some doubt; see the notes after the results.", "structure": {"cell": {"a": 4.928, "b": 11.691, "c": 8.921}, "sites": [["Cu", "4c", 0.0785, 0.2125, 0.2541], ["H", "4c", 0.1567, 0.917, 0.9], ["H", "4c", 0.164, 0.3613, 0.891], ["H", "4c", 0.2213, 0.0515, 0.6227], ["H", "4c", 0.2473, 0.9903, 0.3365], ["C", "4c", 0.0278, 0.9355, 0.9967], ["C", "4c", 0.0965, 0.8435, 0.5393], ["C", "4c", 0.09, 0.0534, 0.524], ["C", "4c", 0.2373, 0.1298, 0.9761], ["O", "4c", 0.1425, 0.6228, 0.1442], ["O", "4c", 0.1599, 0.7847, 0.4259], ["O", "4c", 0.1622, 0.8998, 0.1332], ["O", "4c", 0.1715, 0.687, 0.9105], ["O", "4c", 0.1888, 0.8305, 0.6688], ["O", "4c", 0.2446, 0.0625, 0.3901]], "relaxed_in": "r²SCAN+rVV10", "starting_structure": "a measured one from the Crystallography Open Database"}, "values": {"band_gap_eV": 4.04, "gap_type": "indirect, but nearly direct", "valence_top_at": "Γ", "conduction_bottom_at": "zone-boundary point k = (0.5, 0, 0)", "least_direct_gap_eV": 4.06, "least_direct_gap_at": "Γ", "sizes_of_the_largest_moments_within_atomic_spheres_μB": {"Cu": 0.78}}, "ground_state": {"method": "r²SCAN+rVV10", "program": "dft", "energy_above_hull_meV_per_atom": 160, "band_gap_eV": 1.32, "magnetic_order": "ferromagnetic", "kind_of_order_is_decided_in_this_method": false}, "notes_on_the_results": {"notes": ["Both edges belong to the minority spin.", "The remaining notes are on the crystal's structure and ground state.", "The magnetic order is undecided, since the lowest states are too close to rank with confidence.", "The gap depends on the order: in r²SCAN+rVV10 and on the same k-points, another state, with opposed spins and no net moment, has a gap that is 0.12 eV wider."]}, "run_times": {"this_property": ["HSE06 single point with band energies (60 atoms, 20 k-points, bands at 6 k-points, spin-polarised): 96 s on 32 vCPUs (AMD EPYC)."]}}